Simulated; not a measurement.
{"formula": "MnCr2RuO8", "space_group": "Cmmm", "property": "altermagnetism and spin splitting", "method": {"name": "r²SCAN+U (U = 1.7 eV on Mn and 1 eV on Cr)", "program": "dft", "known_error": "Its classing of a given order agreed with a second analysis for all 137 antiferromagnets in our tests, so it is as sure as the calculated order and structure."}, "notes": ["These values belong to the calculated collinear order, which may well not be the real one, and another order would have others.", "In the calculated order, spins are parallel out to 2.88 Å, and opposed in all of the Mn–Ru pairs at 2.94 Å and in none of the Cr–Cr pairs at 3.00 Å. The real crystal's pattern can be another.", "The remaining notes are on the crystal's structure and ground state.", "r²SCAN+U can choose the wrong magnetic order, or give one to a crystal that really has none."], "caution": "The crystal's structure or ground state is in some doubt; see the notes after the results.", "structure": {"cell": {"a": 6.279, "b": 6.354, "c": 5.885}, "sites": [["Mn", "2a", 0, 0, 0], ["Cr", "4l", 0, 0.5, 0.2451], ["Ru", "2d", 0, 0, 0.5], ["O", "4g", 0.3025, 0, 0], ["O", "4h", 0.306, 0, 0.5], ["O", "8n", 0, 0.1949, 0.2464]], "relaxed_in": "r²SCAN+U (U = 1.7 eV on Mn and 1 eV on Cr)", "starting_structure": "a calculated one from the Alexandria database"}, "values": {"is_altermagnet": false, "largest_spin_moment_within_a_sphere_μB": 2.64}, "ground_state": {"method": "r²SCAN+U", "program": "dft", "energy_above_hull_meV_per_atom": 17, "magnetic_order": "antiferromagnetic", "kind_of_order_is_decided_in_this_method": false}, "notes_on_the_results": {"notes": ["It isn't an altermagnet, since a translation takes one spin's atoms to the other's, which makes the two spins' bands the same at every k-point. None of the orders that were searched is one.", "The remaining notes are on the crystal's structure and ground state.", "The magnetic order is undecided, since the lowest states are too close to rank with confidence.", "The crystal comes out as a metal with its U, which suits insulators: a U favours moments, and an order of charges or orbitals that would open a gap can be missed.", "The ground state leaves out spin–orbit coupling, which is strong on Ru, and can change or remove the moments, and with them the order and any gap."]}}